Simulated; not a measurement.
{"formula": "SrMnF6", "space_group": "P-31c", "property": "effective masses", "method": {"name": "r²SCAN+U without spin–orbit coupling or phonons, as the bare bands' conductivity masses, averaged over each edge's carriers at 300 K", "program": "The DFT code and BoltzTraP2 26.3.1"}, "notes": ["A carrier's mass is the harmonic mean over directions.", "The distance to the next band is the least at one k-point, among the states within 0.1 eV of the edge.", "The moments are held in their order, which a real crystal may have lost at 300 K. Another order, even of nearly the same energy, can halve or double a heavy mass.", "Values are capped at 50 mₑ. A heavier mass is only rough, and the interpolation's noise can make it far too light.", "These masses can depend strongly on the U, and with the same U two codes differed by a quarter in one of our tests. Real carriers in such a crystal may hop as small polarons, which are left out.", "The remaining notes are on the crystal's structure and ground state.", "In our tests on five chlorides and bromides, the gap in r²SCAN with a U was up to 1.5 eV too narrow. We have tested no fluoride, whose gap may be several eV too narrow.", "r²SCAN+U can choose the wrong magnetic order, or give one to a crystal that really has none."], "caution": "Some of these results are doubtful; see the notes after them.", "structure": {"cell": {"a": 5.219, "c": 9.823}, "sites": [["Sr", "2c", "1/3", "2/3", 0.25], ["Mn", "2b", 0, 0, 0], ["F", "12i", 0.0308, 0.2961, 0.6072]], "relaxed_in": "r²SCAN+U (U = 1.7 eV on Mn)", "starting_structure": "a calculated one from the Alexandria database"}, "values": {"electron_mass_mₑ": 38, "electron_masses_by_direction_mₑ": {"in the ab plane": 26, "along c": "over 50"}, "electron_density_of_states_mass_mₑ": 25, "effective_density_of_conduction_states_at_300_K_per_cm3": 3.2e+21, "conduction_bottom_at": "M", "distance_to_the_next_conduction_band_of_its_spin_eV": 0.0, "hole_mass_mₑ": 14, "hole_masses_by_direction_mₑ": {"in the ab plane": 13, "along c": 19}, "hole_density_of_states_mass_mₑ": 19, "effective_density_of_valence_states_at_300_K_per_cm3": 2e+21, "valence_top_at": "L", "distance_to_the_next_valence_band_of_its_spin_eV": 0.02}, "ground_state": {"method": "r²SCAN+U", "program": "dft", "energy_above_hull_meV_per_atom": 31, "magnetic_order": "antiferromagnetic", "kind_of_order_is_decided_in_this_method": false}, "notes_on_the_results": {"notes": ["The conduction band comes within 0.02 eV of its bottom at L too.", "Electrons, whose edge lies at M: 25.6 mₑ in the ab plane and 1400 along c, with a harmonic mean of 38.1. Their band comes within 0.02 eV of that edge at L, where the gap counts as direct. Their density-of-states mass, with all bands and valleys, is 25.4 mₑ. At the edge's own wavevector, the next band of its spin lies 0.11 eV higher. Among the states within 0.1 eV of the edge, that vertical distance falls to zero.", "The remaining notes are on the crystal's structure and ground state.", "The crystal lies 31 meV per atom above another structure of this formula, one built by analogy with a form of SrCrF₆, in space group R-3m.", "The magnetic order is undecided, since the lowest states are too close to rank with confidence.", "The gap depends on the order: in r²SCAN+U and on the same k-points, another state, with a net moment of 3.0 μB per formula unit, has a gap that is 0.19 eV narrower."], "on_the_method": {"known_error": "We have no test on magnets or on bands as narrow as its electrons' and holes', whose masses depend strongly on the functional and the U, and whose real carriers often hop as small polarons."}}, "run_times": {"this_property": ["r²SCAN+U single point with band energies, 4 runs (16 atoms, 196 k-points, spin-polarised): from 16 s (bands at 56 k-points) to 31 s (bands at 320 k-points) on 16 vCPUs (AMD EPYC), summing to 97 s.", "BoltzTraP2, band interpolation and Boltzmann transport (16 atoms, 18 bands, 146 irreducible k-points): 9 s on 4 vCPUs (Intel Xeon).", "Together these used 26 vCPU-minutes."]}}